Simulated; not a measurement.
{"property": "binding energies and charge levels of a defect pair", "host": "bulk 2H-WSe₂", "formula": "WSe2", "space_group": "P6_3/mmc", "defect": "Nb on a site of W next to a vacancy of W", "symbol": "Nb_W–v_W", "method": "The defects' values and the gaps are calculated by DFT, and not measured. The main ones are the hybrid HSE06's, with r²SCAN's beside them where those were obtained. The program is the DFT code, a plane-wave PAW code, at 420 eV, with one mean-value k-point in each supercell. In every functional the cell is held at the measured lattice, and the host's sites and the distances between them are r²SCAN's. At each charge r²SCAN relaxed many starts in the small cell (sites, bonds made or broken, spins and random moves), and the best of those in the main cell. HSE06 then relaxed the best few at the charges that might be stable, with further starts where a carrier might settle on one atom. Charged cells have Kumagai and Oba's correction (Phys. Rev. B 89, 195205), by our own code, with the static permittivity. Band edges are the perfect crystal's in the same functional, a hybrid's from a coarse mesh plus r²SCAN's change to a fine one, and they aren't shifted to the measured gap. As a check of the size, r²SCAN's lowest structures were relaxed again in the large cell. There is no spin–orbit coupling, dispersion term or vibrational energy. Each run's spin is collinear and fixed. Open shells with no net spin were tried only on dangling bonds in a covalent crystal, or where some moments had turned over by themselves. Holes on separate anions were mostly tried only with parallel spins, so their net spin is undecided.", "known_error": "Against 60 measured levels of pairs, most of them in Si and none a deep one in an oxide, this method's HSE06 missed by 0.09 eV on average and by at most 0.42, so close levels or spins may be in the wrong order, and 14 of the 60 came out metastable or at or beyond a band's edge. Against 18 measured binding energies HSE06 missed by 0.21 eV on average and by at most 0.74, nearly always binding too strongly. Other functionals' values weren't checked against measurements. Levels in wide-gap oxides and nitrides are probably less sure, since they move with the share of exact exchange. The large cell moved about 95% of r²SCAN's levels and bindings by 0.09 eV or less, though it tends to move a layered host's further. Searching 61 defects again, with three times the random moves, found a lower state in HSE06 for 5 of them, by 0.2 to 0.5 eV, and at 7 of 183 stable charges.", "definitions": "The two parts are nearest neighbours of their kinds of site, and an interstitial lies beside its partner or on an atom beside it. A binding energy is the separate parts' energy less the pair's, so it's positive where they attract. At a fixed charge the parts share it in the cheapest way that their counted states allow, which may leave a hole (h⁺) or an electron (e⁻) to the crystal. At a given Fermi level each has its own stable charge, and electrons come and go at that level. A neutral defect is the lowest of its neutral state and its charged ones with their carriers given to the crystal, at the band's edge or self-trapped. Each charge has the lowest sites, shape and spin that were found for it, so a level may join states on unlike sites. Levels are thermodynamic. Stable charges, structures and unlabelled values are HSE06's. A level at or just beyond an edge is of a localised state, and may lie inside the real gap, above all where HSE06's is too narrow. Another functional's values are for the same charges, from its own valence band, and may lie outside its own gap. They're left out where no such state was obtained in it, or its lowest isn't counted. A state isn't counted if a carrier has over 30% of its weight spread on the far half of the atoms, so shallow, hydrogen-like levels are missing, and such a donor or acceptor shows as charged across the gap. Nor is one in which the host breaks down at an extreme charge, by joining its anions with more holes than the parts bring or by further atoms leaving their sites, though most that have a milder charge's shape do count, as do most pairs with v_O at +2. Such states weren't searched in full. A state's energy is its cell's less the perfect cell's, with its electrons exchanged at the valence band's top and no reservoir for its atoms. Its nearest atoms are in Å from its middle. An atom's moment is the spin in its share of the cell, which can be a neighbour's dangling bond's. A small v is a vacancy.", "notes_with_values_in_HSE06_unless_they_name_another_method": ["Some of these results are doubtful; see the notes after them."], "band_gap_eV": {"HSE06": 1.45, "r2SCAN": 1.1}, "binding_energies": {"at_fixed_charge": [{"reaction": "Nb_W(-1) + v_W(0) + h⁺ → Nb_W–v_W(0)", "binding_eV": {"HSE06": 0.59}}, {"reaction": "Nb_W(-1) + v_W(0) → Nb_W–v_W(-1)", "binding_eV": {"HSE06": 0.27, "r2SCAN": 0.22, "r2SCAN_in_the_large_cell": 0.18}}, {"reaction": "Nb_W(-1) + v_W(-1) → Nb_W–v_W(-2)", "binding_eV": {"HSE06": -0.15, "r2SCAN": -0.14, "r2SCAN_in_the_large_cell": -0.12}}, {"reaction": "Nb_W(-1) + v_W(-2) → Nb_W–v_W(-3)", "binding_eV": {"HSE06": -0.51, "r2SCAN": -0.49, "r2SCAN_in_the_large_cell": -0.45}}], "by_fermi_level_in_HSE06": [{"fermi_level": "the valence band's top", "reaction": "Nb_W(-1) + v_W(0) → Nb_W–v_W(0) + e⁻", "binding_eV": {"HSE06": 0.59}}, {"fermi_level": "mid-gap", "reaction": "Nb_W(-1) + v_W(-1) → Nb_W–v_W(-1) + e⁻", "binding_eV": {"HSE06": 0.0}}, {"fermi_level": "the conduction band's bottom", "reaction": "Nb_W(-1) + v_W(-3) → Nb_W–v_W(-3) + e⁻", "binding_eV": {"HSE06": -0.56}}], "between_neutral_defects_in_HSE06": {"binding_eV": {"HSE06": 0.59}, "with_their_carriers_in_the_crystal": ["Nb_W(-1)"]}}, "stable_charges_in_HSE06": [0, -1, -2, -3], "charge_transition_levels": [{"transition": "(0/-1)", "above_valence_band_eV": {"HSE06": 0.32, "r2SCAN": 0.18, "r2SCAN_in_the_large_cell": 0.19}, "below_conduction_band_in_HSE06_eV": 1.12}, {"transition": "(-1/-2)", "above_valence_band_eV": {"HSE06": 0.88, "r2SCAN": 0.68, "r2SCAN_in_the_large_cell": 0.62}, "below_conduction_band_in_HSE06_eV": 0.57}, {"transition": "(-2/-3)", "above_valence_band_eV": {"HSE06": 1.28, "r2SCAN": 1.08, "r2SCAN_in_the_large_cell": 1.02}, "below_conduction_band_in_HSE06_eV": 0.16}], "levels_at_or_just_beyond_an_edge_in_HSE06": [{"transition": "(+1/0)", "above_valence_band_eV": {"HSE06": -0.06, "r2SCAN": -0.23, "r2SCAN_in_the_large_cell": -0.19}, "below_conduction_band_in_HSE06_eV": 1.51}], "parts_alone": {"Nb_W": {"stable_charges_in_HSE06": [-1], "charge_transition_levels": []}, "v_W": {"stable_charges_in_HSE06": [0, -1, -2, -3], "charge_transition_levels": [{"transition": "(0/-1)", "above_valence_band_eV": {"HSE06": 0.46, "r2SCAN": 0.32, "r2SCAN_in_the_large_cell": 0.32}, "below_conduction_band_in_HSE06_eV": 0.99}, {"transition": "(-1/-2)", "above_valence_band_eV": {"HSE06": 0.92, "r2SCAN": 0.73, "r2SCAN_in_the_large_cell": 0.69}, "below_conduction_band_in_HSE06_eV": 0.52}, {"transition": "(-2/-3)", "above_valence_band_eV": {"HSE06": 1.39, "r2SCAN": 1.19, "r2SCAN_in_the_large_cell": 1.12}, "below_conduction_band_in_HSE06_eV": 0.05}], "levels_at_or_just_beyond_an_edge_in_HSE06": [{"transition": "(+1/0)", "above_valence_band_eV": {"HSE06": -0.01, "r2SCAN": -0.21, "r2SCAN_in_the_large_cell": -0.17}, "below_conduction_band_in_HSE06_eV": 1.45}]}}, "states": [{"method": "HSE06", "charge": 1, "stable_for_fermi_levels_eV": null, "net_spin_μB": 2, "structure": "One Nb lies on a 6-fold site of W, with 6 Se at 2.54 to 2.58 Å and 3 W at 3.24 to 3.26 Å. A 6-fold site of W is empty, 3.31 Å from the Nb. Its largest moments, in μB, are 0.36 on Se, 0.35 on Se, 0.35 on Se, 0.34 on Se, 0.34 on Se and 0.34 on Se.", "energy_eV": {"HSE06": 16221.878}, "of_which_Kumagai_Oba_correction_eV": -0.063}, {"method": "HSE06", "charge": 0, "stable_for_fermi_levels_eV": [0.0, 0.32], "net_spin_μB": 3, "structure": "One Nb lies on a 6-fold site of W, with 6 Se at 2.54 to 2.58 Å and 1 W at 3.24 Å. A 6-fold site of W is empty, 3.27 Å from the Nb. Its largest moments, in μB, are 0.41 on Se, 0.40 on Se, 0.38 on W, 0.36 on Se, 0.35 on Se and 0.35 on Se.", "energy_eV": {"HSE06": 16221.814}, "of_which_Kumagai_Oba_correction_eV": 0, "nearest_atoms": ["Nb -1.63 0.03 0.00", "Se 0.10 0.94 1.62", "Se 3.23 0.93 -1.57", "Se 3.23 0.93 1.57", "Se 0.10 0.95 -1.62", "Se 1.61 -1.95 -1.57", "Se 1.61 -1.95 1.57", "Se -3.30 0.94 1.69", "Se -3.30 0.94 -1.69", "Se -1.60 -1.96 1.65", "Se -1.60 -1.96 -1.65", "W -3.28 2.82 0.00", "W 0.01 2.88 0.00", "W -4.93 -0.03 0.00", "W 4.93 0.04 0.00", "W -3.28 -2.87 0.00", "W 3.26 -2.96 0.00", "W 3.30 2.89 0.00", "W -0.01 -3.00 0.00"], "next_state_found": {"method": "HSE06", "higher_by_eV": {"HSE06": 0.0}, "net_spin_μB": 1, "structure": "One Nb lies on a 6-fold site of W, with 6 Se at 2.54 to 2.58 Å and 3 W at 3.24 to 3.27 Å. A 6-fold site of W is empty, 3.29 Å from the Nb. Its largest moments, in μB, are 0.50 on Se, 0.24 on Se, 0.10 on Se and 0.10 on Se."}}, {"method": "HSE06", "charge": -1, "stable_for_fermi_levels_eV": [0.32, 0.88], "net_spin_μB": 2, "structure": "One Nb lies on a 6-fold site of W, with 6 Se at 2.54 to 2.58 Å and 1 W at 3.25 Å. A 6-fold site of W is empty, 3.23 Å from the Nb. Its largest moments, in μB, are 0.39 on Se, 0.39 on W, 0.38 on Se, 0.29 on W, 0.18 on Se and 0.17 on Se.", "energy_eV": {"HSE06": 16222.139}, "of_which_Kumagai_Oba_correction_eV": 0.329, "nearest_atoms": ["Nb -1.62 0.03 0.00", "Se 0.12 0.95 1.61", "Se 0.11 0.96 -1.63", "Se 3.20 0.97 1.60", "Se 3.21 0.98 -1.61", "Se -3.30 0.94 1.68", "Se -3.30 0.94 -1.68", "Se 1.58 -2.02 -1.63", "Se -1.60 -1.96 -1.64", "Se -1.60 -1.96 1.65", "Se 1.58 -2.03 1.65", "W -3.29 2.81 0.00", "W 4.86 0.07 0.00", "W 0.00 2.89 0.00", "W -4.93 -0.02 0.00", "W 3.20 -2.95 0.00", "W -3.29 -2.87 0.00", "W 3.29 2.90 0.00", "W 0.00 -3.01 0.00"], "next_state_found": {"method": "HSE06", "higher_by_eV": {"HSE06": 0.07}, "net_spin_μB": 0, "structure": "One Nb lies on a 6-fold site of W, with 6 Se at 2.50 to 2.60 Å and 1 W at 3.21 Å. A 6-fold site of W is empty, 3.26 Å from the Nb."}}, {"method": "HSE06", "charge": -2, "stable_for_fermi_levels_eV": [0.88, 1.28], "net_spin_μB": 1, "structure": "One Nb lies on a 6-fold site of W, with 6 Se at 2.53 to 2.58 Å and 1 W at 3.20 Å. A 6-fold site of W is empty, 3.32 Å from the Nb. Its largest moments, in μB, are 0.31 on W, 0.27 on W, 0.13 on W and 0.12 on W.", "energy_eV": {"HSE06": 16223.016}, "of_which_Kumagai_Oba_correction_eV": 0.912, "nearest_atoms": ["Nb 1.66 0.03 0.00", "Se -1.63 -1.92 -1.60", "Se -3.32 0.92 1.62", "Se 0.04 1.00 1.68", "Se -1.63 -1.96 1.65", "Se -3.33 0.93 -1.64", "Se 0.05 1.01 -1.70", "Se 3.34 0.95 -1.68", "Se 3.34 0.95 1.67", "Se 1.58 -1.95 -1.64", "Se 1.58 -1.95 1.64", "W 0.09 2.82 -0.01", "W 3.31 2.84 0.00", "W 4.94 -0.04 0.00", "W -3.28 -2.90 0.01", "W -3.40 2.78 -0.01", "W -4.98 -0.01 0.00", "W -0.07 -2.96 0.01", "W 3.25 -2.90 0.00"], "next_state_found": {"method": "HSE06", "higher_by_eV": {"HSE06": 0.0}, "net_spin_μB": 3, "structure": "One Nb lies on a 6-fold site of W, with 6 Se at 2.54 to 2.57 Å and 2 W at 3.26 to 3.27 Å. A 6-fold site of W is empty, 3.26 Å from the Nb. Its largest moments, in μB, are 0.39 on W, 0.38 on W, 0.34 on Se, 0.34 on Se, 0.34 on W and 0.30 on Se."}}, {"method": "HSE06", "charge": -3, "stable_for_fermi_levels_eV": [1.28, 1.45], "net_spin_μB": 0, "structure": "One Nb lies on a 6-fold site of W, with 6 Se at 2.53 to 2.57 Å and 1 W at 3.20 Å. A 6-fold site of W is empty, 3.33 Å from the Nb.", "energy_eV": {"HSE06": 16224.3}, "of_which_Kumagai_Oba_correction_eV": 1.727, "nearest_atoms": ["Nb 0.86 1.43 -0.01", "Se -2.45 -0.49 1.58", "Se -0.86 -3.29 -1.55", "Se -2.50 -0.46 -1.62", "Se 0.93 -0.44 -1.70", "Se 2.50 2.42 -1.67", "Se 0.91 -0.47 1.68", "Se 2.49 2.41 1.68", "Se -0.86 -3.37 1.67", "Se -0.90 2.33 -1.64", "Se -0.90 2.33 1.64", "W 2.50 -1.32 0.01", "W 4.12 1.44 0.01", "W 2.45 4.29 0.01", "W -4.14 -1.45 0.00", "W -2.54 -4.27 0.02", "W 0.68 -4.36 0.02", "W -2.61 1.39 0.00", "W -0.89 4.26 0.00"], "next_state_found": {"method": "HSE06", "higher_by_eV": {"HSE06": 0.03}, "net_spin_μB": 2, "structure": "One Nb lies on a 6-fold site of W, with 6 Se at 2.52 to 2.58 Å and 1 W at 3.22 Å. A 6-fold site of W is empty, 3.29 Å from the Nb. Its largest moments, in μB, are 0.45 on W, 0.40 on W, 0.35 on W, 0.17 on W and 0.16 on W."}}, {"method": "HSE06", "charge": -4, "stable_for_fermi_levels_eV": null, "net_spin_μB": 1, "structure": "One Nb lies on a 6-fold site of W, with 6 Se at 2.51 to 2.58 Å and 1 W at 3.22 Å. A 6-fold site of W is empty, 3.31 Å from the Nb. Its largest moments, in μB, are 0.46 on W, -0.20 on W, 0.19 on W, 0.16 on W and 0.15 on W.", "energy_eV": {"HSE06": 16226.078}, "of_which_Kumagai_Oba_correction_eV": 2.787}, {"method": "HSE06", "charge": -5, "stable_for_fermi_levels_eV": null, "net_spin_μB": 0, "structure": "One Nb lies on a 6-fold site of W, with 6 Se at 2.51 to 2.59 Å. A 6-fold site of W is empty, 3.30 Å from the Nb.", "energy_eV": {"HSE06": 16228.357}, "of_which_Kumagai_Oba_correction_eV": 4.033}], "search": {"charges_tried": [-5, -4, -3, -2, -1, 0, 1, 2, 3], "r2SCAN_relaxations_in_the_small_cell": 399, "r2SCAN_relaxations_in_the_main_cell": 46, "HSE06_relaxations": 17}, "host_crystal": {"lattice": "measured (Schutte et al., Journal of Solid State Chemistry, 1987, doi:10.1016/0022-4596(87)90057-0), with the atoms relaxed in r²SCAN", "primitive_cell_Å": ["3.2820 0.0000 0.0000", "-1.6410 2.8423 0.0000", "0.0000 0.0000 12.9600"], "atoms_Å": ["W 0.0000 1.8949 3.2400", "W 1.6410 0.9474 9.7200", "Se 0.0000 1.8949 8.0526", "Se 1.6410 0.9474 4.9074", "Se 1.6410 0.9474 1.5726", "Se 0.0000 1.8949 11.3874"], "static_permittivity_in_r2SCAN_xx_yy_zz": [14.7, 14.7, 6.8], "supercells": {"small": {"atoms": 72, "nearest_image_Å": 11.4}, "main": {"atoms": 120, "nearest_image_Å": 13.1, "matrix": [[0, -4, 0], [1, 0, 1], [-5, -3, 0]], "k_point": [0.23, 0.27, 0.25]}, "large": {"atoms": 240, "nearest_image_Å": 18.3}}}, "notes_on_the_results": {"notes_with_values_in_HSE06_unless_they_name_another_method": ["Nb_W–v_W(0) has another spin within 0.1 eV, so its spin is undecided.", "Nb_W–v_W(-1) has another spin within 0.1 eV, so its spin is undecided.", "Nb_W–v_W(-2) has another spin within 0.1 eV, so its spin is undecided.", "Nb_W–v_W(-3) has another spin within 0.1 eV, so its spin is undecided.", "Nb_W(0) has a state whose carrier is too diffuse for this cell (33% of it is on the far half of the atoms), which isn't counted. As the cell gives it, it would be stable by up to 0.08 eV, so a level near that band may be missing.", "v_W(+1) has another spin within 0.1 eV, so its spin is undecided.", "v_W(0) has another spin within 0.1 eV, so its spin is undecided.", "v_W(-1) has another spin within 0.1 eV, so its spin is undecided.", "v_W(-2) has another spin within 0.1 eV, so its spin is undecided.", "v_W(-3) has another spin within 0.1 eV, so its spin is undecided."]}, "run_times": ["search of many r²SCAN relaxations, four at a time, in the small cell, 14 runs (71 to 72 atoms): 1,506 to 4,087 s each on 16 vCPUs (AMD EPYC).", "r²SCAN relaxation, in the main cell, 47 runs: 88 to 710 s each on 8 vCPUs (AMD EPYC, Intel Xeon).", "HSE06 band edges, in the primitive cell (6 atoms): 15 s on 32 vCPUs (AMD EPYC).", "r²SCAN band edges, in the primitive cell, 2 runs (6 atoms): 6 to 10 s each on 32 vCPUs (AMD EPYC).", "HSE06 relaxation, in the main cell, 18 runs: 8 to 26 s each on one H100.", "r²SCAN relaxation, in the large cell, 6 runs: 6 to 15 s each on one H100."]}